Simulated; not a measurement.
{"formula": "MgSiO3", "space_group": "C2/c", "property": "point defect", "of": {"defect": "Al on Mg's site", "site": ["Mg", "4e", 0, 0.0976, 0.25]}, "method": {"name": "HSE06 supercell at one k-point, with the atoms held where r²SCAN left them after a search in PBEsol, and corrected for its size", "program": "VASP 6.6.1, with our DFT code for the band gap and the permittivities, and pydefect 0.10.1 for the correction", "known_error": "Twenty donors' levels were 0.13 eV from measured ones on average, but the eight deeper than 0.1 eV were 0.3 off and the worst 1.2."}, "notes": ["Charges from +1 to −1 were calculated, in a supercell of 80 atoms whose images lie 10.1 Å apart. There, at one mean-value k-point, away from Γ, VASP relaxed twelve defect structures with PBEsol, and then, with r²SCAN, the best at each charge that the defect held. A relaxation stops, often at its first step in the second functional, once it is predicted to gain under 4 meV more in the first or 8 meV in the second, and that gain is counted. One that runs out of steps may have up to 50 meV left. The size correction (after Kumagai and Oba) uses a static permittivity of 6.0 to 7.0 by axis. Of two sites it is on the one that is lowest at a charge of +1, by 0.49 eV in PBEsol. Its other charges were started only there, and on another site its levels may differ.", "Only the nearest neighbours are listed, so longer bonds may be left out.", "The remaining notes are on the crystal's structure and ground state.", "The gap in r²SCAN is typically 20 to 30% too narrow, by our tests."], "caution": "Some of these results are doubtful; see the notes after them.", "structure": {"cell": {"a": 10.064, "b": 8.719, "c": 5.309, "beta": 112.5}, "sites": [["Mg", "4e", 0, 0.0976, 0.25], ["Mg", "4e", 0, 0.7378, 0.25], ["Si", "8f", 0.2081, 0.4097, 0.2039], ["O", "8f", 0.1183, 0.0931, 0.6647], ["O", "8f", 0.1222, 0.2521, 0.1579], ["O", "8f", 0.1513, 0.4709, 0.8827]], "relaxed_in": "r²SCAN", "starting_structure": "a calculated one from the Materials Project"}, "values": {"host_band_gap_eV": 6.58, "stable_charges": [1, -1], "transition_levels": [{"charges": "+1/-1", "above_valence_band_eV": 5.78, "below_conduction_band_eV": 0.8}]}, "ground_state": {"method": "r²SCAN", "program": "our DFT code", "energy_above_hull_meV_per_atom": 7, "magnetic_order": "none"}, "notes_on_the_results": {"notes": ["VASP then ran HSE06 on three of the defect's structures and on the perfect cell, with the atoms held. Those are the states that were stable in r²SCAN or might become so, and the hybrid hasn't tested any other charge. The valence-band top is the perfect cell's highest level, moved by r²SCAN's step from its k-point to the true top, and the gap of 6.6 eV is HSE06's by our DFT code.", "As the Fermi level rises through the gap, the defect's charge goes from +1 to −1. (+1/−1) lies 5.78 eV above the valence-band top and 0.80 eV below the conduction-band bottom. It takes more than one electron at once (negative U), and there the charge 0 lies 0.66 eV higher by a hydrogen-like estimate.", "Counting from the valence-band top, the study from r²SCAN's energies, in the same gap, has (+1/−1) at 5.75 eV.", "At a charge of +1, it has 6 O at 1.88 to 2.05 Å, where Mg had 6 O at 2.01 to 2.19 Å. At a charge of −1, it has 6 O at 1.89 to 2.05 Å, where Mg had 6 O at 2.01 to 2.19 Å, and one O atom has moved 1.5 Å off its site.", "At a charge of −1 the extra electrons spread widely from each of the search's usual starting structures that settled in PBEsol, whose conduction band lies too low. So four distorted starting structures were relaxed again at a k-point where that band lies 0.79 eV higher. The lowest structure that kept those electrons localised was relaxed in r²SCAN at the usual k-point, and kept them there too.", "HSE06 often makes so wide a gap too narrow, by a few tenths of an eV or, in the widest, by over 2 eV, so levels may lie further from one edge or both than is given, and one just inside the true gap may be missed.", "The remaining notes are on the crystal's structure and ground state.", "The crystal lies 7 meV per atom above another structure of this formula, a measured one (COD 1548551) in space group P2_1/c."]}, "run_times": {"this_property": ["Our DFT code, r²SCAN single point (20 atoms, 45 k-points): 10 s on 4 vCPUs (AMD EPYC 7R43).", "Our DFT code, HSE06 single point with band energies (20 atoms, 30 k-points, bands at 1 k-point): 41 s on 16 vCPUs (AMD EPYC).", "Our DFT code, r²SCAN single point with band energies (20 atoms, 100 k-points, bands at 4 k-points): 12 s on 4 vCPUs (AMD EPYC).", "Our DFT code, r²SCAN DFPT Γ-point phonons, permittivity and Born charges with their ground state (20 atoms, 45 k-points, further k-points of its own for the field's response): 2.0 min on 4 vCPUs (Intel Xeon Platinum 8488C).", "pydefect, finite-size charge corrections, 15 runs: 2 to 3 s each on 4 vCPUs, summing to 36 s.", "Its runs, timed or not, include those on the perfect crystal, and the semilocal search for the defect's structures."]}}